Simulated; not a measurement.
{"formula": "CaZn2Ti2O7", "space_group": "Imm2", "property": "Raman spectrum", "method": {"name": "harmonic modes at Γ, from force constants, Born charges and Raman tensors by perturbation theory in r²SCAN, with Placzek's formula for a powder's areas at 532 nm and 300 K, off resonance", "program": "The DFT code, with our own scripts for the modes, their symmetries and their areas", "known_error": "In our tests on 40 insulators, half of 110 measured Raman lines were met within 1.4%, and nine in ten within 7%; the line of largest area was the one that is measured strongest in 8 of 10 crystals (whose spectra we took from memory), and no efficiency was set against a measured one."}, "notes": ["Strongest means of largest area. Widths aren't calculated, and a narrow line may stand taller.", "Only a few kinds of bond are examined in naming a mode's motion, so it may also stretch others.", "Stability away from Γ wasn't calculated.", "The remaining notes are on the crystal's structure and ground state.", "In a wide-gap oxide of Ti, V, Nb, Ta, Mo or W, the gap in r²SCAN is typically 0 to 15% below the measured edge of absorption, by our tests."], "values": {"lines_allowed_by_symmetry": 33, "strongest_line_cm-1": 714, "strongest_line_percent_of_area": 11, "strongest_line_efficiency_1e-9_per_cm_per_sr": 110, "total_efficiency_1e-9_per_cm_per_sr": 960, "lines": [{"frequency_cm-1": 121, "symmetry": "A2", "area_percent_of_strongest": 5, "kinetic_energy_and_motion": "Ti 42%, Zn 40%, O 19%"}, {"frequency_cm-1": 125, "symmetry": "A1", "area_percent_of_strongest": 35, "kinetic_energy_and_motion": "Zn 61%, O 20%"}, {"frequency_cm-1": 125, "symmetry": "B1", "area_percent_of_strongest": 41, "kinetic_energy_and_motion": "Zn 53%, Ti 21%"}, {"frequency_cm-1": 125, "symmetry": "B2", "area_percent_of_strongest": 16, "kinetic_energy_and_motion": "O 44%, Ti 37%"}, {"frequency_cm-1": 153, "symmetry": "A2", "area_percent_of_strongest": 4, "kinetic_energy_and_motion": "Zn 49%, Ti 26%, O 24%"}, {"frequency_cm-1": 160, "symmetry": "A1", "area_percent_of_strongest": 40, "kinetic_energy_and_motion": "Zn 81%"}, {"frequency_cm-1": 183, "symmetry": "B2", "area_percent_of_strongest": 7, "kinetic_energy_and_motion": "Zn 56%, O 33%"}, {"frequency_cm-1": 187, "symmetry": "B1", "area_percent_of_strongest": 20, "kinetic_energy_and_motion": "Ca 68%, Ti 17%"}, {"frequency_cm-1": 203, "symmetry": "B2", "area_percent_of_strongest": 16, "kinetic_energy_and_motion": "Zn 53%, Ca 41%"}, {"frequency_cm-1": 205, "symmetry": "A1", "area_percent_of_strongest": 49, "kinetic_energy_and_motion": "Ca 43%, O 35%, Ti 20%"}, {"frequency_cm-1": 215, "symmetry": "B2", "area_percent_of_strongest": 18, "kinetic_energy_and_motion": "Ca 30%, Zn 28%, Ti 22%"}, {"frequency_cm-1": 272, "symmetry": "A1", "area_percent_of_strongest": 51, "kinetic_energy_and_motion": "O 50%, Ti 27%, Ca 22%"}, {"frequency_cm-1": 273, "symmetry": "B1", "area_percent_of_strongest": 45, "kinetic_energy_and_motion": "O 80%, Ti 17%"}, {"frequency_cm-1": 275, "symmetry": "A2", "area_percent_of_strongest": 9, "kinetic_energy_and_motion": "O 75%, Ti 22%"}, {"frequency_cm-1": 311, "symmetry": "A1", "area_percent_of_strongest": 36, "kinetic_energy_and_motion": "O 83%"}, {"frequency_cm-1": 320, "symmetry": "B2", "area_percent_of_strongest": 45, "kinetic_energy_and_motion": "Ti 49%, O 45%"}, {"frequency_cm-1": 328, "symmetry": "A1", "area_percent_of_strongest": 54, "kinetic_energy_and_motion": "O 94%"}, {"frequency_cm-1": 353, "symmetry": "B2", "area_percent_of_strongest": 59, "kinetic_energy_and_motion": "O 90%"}, {"frequency_cm-1": 354, "symmetry": "B1", "area_percent_of_strongest": 32, "kinetic_energy_and_motion": "O 78%"}, {"frequency_cm-1": 358, "symmetry": "A1", "area_percent_of_strongest": 11, "kinetic_energy_and_motion": "O 80%"}, {"frequency_cm-1": 413, "symmetry": "B2", "area_percent_of_strongest": 7, "kinetic_energy_and_motion": "O 75%, Ti 21%"}, {"frequency_cm-1": 450, "symmetry": "A1", "area_percent_of_strongest": 7, "kinetic_energy_and_motion": "O 89%"}, {"frequency_cm-1": 481, "symmetry": "B1", "area_percent_of_strongest": 6, "kinetic_energy_and_motion": "O 90%"}, {"frequency_cm-1": 482, "symmetry": "B2", "area_percent_of_strongest": 8, "kinetic_energy_and_motion": "O 90%"}, {"frequency_cm-1": 490, "symmetry": "A2", "area_percent_of_strongest": 11, "kinetic_energy_and_motion": "O 88%; stretches Ti–O"}, {"frequency_cm-1": 499, "symmetry": "A1", "area_percent_of_strongest": 4, "kinetic_energy_and_motion": "O 72%, Ti 27%"}, {"frequency_cm-1": 528, "symmetry": "B2", "area_percent_of_strongest": 20, "kinetic_energy_and_motion": "O 97%; stretches Ti–O"}, {"frequency_cm-1": 568, "symmetry": "A1", "area_percent_of_strongest": 6, "kinetic_energy_and_motion": "O 60%, Ti 39%; stretches Ti–O"}, {"frequency_cm-1": 604, "symmetry": "A2", "area_percent_of_strongest": 8, "kinetic_energy_and_motion": "O 94%; stretches Ti–O"}, {"frequency_cm-1": 612, "symmetry": "B1", "area_percent_of_strongest": 43, "kinetic_energy_and_motion": "O 94%; stretches Ti–O"}, {"frequency_cm-1": 690, "symmetry": "B2", "area_percent_of_strongest": 33, "kinetic_energy_and_motion": "O 75%, Ti 24%; stretches Ti–O"}, {"frequency_cm-1": 714, "symmetry": "A1", "area_percent_of_strongest": 100, "kinetic_energy_and_motion": "O 77%, Ti 22%; stretches Ti–O"}, {"frequency_cm-1": 754, "symmetry": "B2", "area_percent_of_strongest": 31, "kinetic_energy_and_motion": "O 94%; stretches Ti–O"}], "optical_modes_by_where_symmetry_allows_them": {"Raman": "5A2", "Raman and infrared": "11A1 + 6B1 + 11B2"}, "mean_electronic_permittivity": 4.51}, "structure": {"cell": {"a": 3.569, "b": 16.103, "c": 4.915}, "sites": [["Ca", "2a", 0, 0, 0], ["Zn", "4d", 0, 0.2799, 0.4422], ["Ti", "4d", 0, 0.389, 0.939], ["O", "2b", 0, 0.5, 0.8087], ["O", "4d", 0, 0.1166, 0.3151], ["O", "4d", 0, 0.2665, 0.8498], ["O", "4d", 0, 0.3985, 0.3032]], "relaxed_in": "r²SCAN", "starting_structure": "a calculated one from the Alexandria database"}, "ground_state": {"method": "r²SCAN", "program": "dft", "energy_above_hull_meV_per_atom": 58, "magnetic_order": "none"}, "notes_on_the_results": {"notes": ["In the vibration at 714 cm⁻¹, with the largest move of an atom taken as 0.1 Å, the first-order changes of length include −0.01 to +0.13 Å for Ti–O (1.80 to 2.02 Å long, and changing most at 1.80), −0.02 to 0.00 Å for Zn–O (1.99 to 2.03 Å long, and changing most at 2.03) and −0.04 to −0.01 Å for Ca–O (2.34 to 2.61 Å long, and changing most at 2.61).", "For the three strongest lines, the sites with at least 15% of the kinetic energy are: O4 (74%) and Ti (22%) in the A1 line at 714 cm⁻¹; O4 (68%) and O2 (17%) in the B2 line at 353 cm⁻¹; O2 (44%) and O1 (35%) in the A1 line at 328 cm⁻¹. An element's sites are numbered in the structure's order.", "Polar modes are given at their transverse frequencies, with only the Raman area that is scattered within about 15 cm⁻¹ of those. Their longitudinal and oblique waves scatter at other frequencies, up to 833 cm⁻¹, and are left out of the lines, the total and the shares."]}, "run_times": {"this_property": ["r²SCAN DFPT Γ-point phonons, permittivity and Born charges with their ground state (12 atoms, 80 k-points, further k-points of its own for the field's response): 13 s on 16 vCPUs (AMD EPYC).", "r²SCAN DFPT Raman tensors and χ⁽²⁾ with their ground state (12 atoms, 25 k-points, 6×6×6 k-mesh for the density and further k-points of its own for the field's response): 73 s on 16 vCPUs (Intel Xeon).", "Together these used 23 vCPU-minutes."]}}